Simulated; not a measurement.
{"formula": "Ta3GaC2", "space_group": "P6_3/mmc", "property": "surface energy and work function", "of": {"face": "(1 0 -1 1)", "terminations": ["Ga (out of GaC), with Ta at 0.58 Å, Ta at 1.19 Å, C (out of GaC) at 1.29 Å, Ta at 1.99 Å, C at 2.25 Å, GaC at 2.67 Å and Ta at 3.24 Å beneath it as cut", "Ta, with C at 1.06 Å, Ga (out of GaC) at 1.47 Å, Ta at 2.05 Å, Ta at 2.13 Å, Ta at 2.65 Å, C (out of GaC) at 2.75 Å and C at 3.20 Å beneath it as cut"]}, "method": {"name": "r²SCAN on a slab", "program": "dft", "known_error": "In our r²SCAN tests, work functions were 0.2 eV too low on average and up to 0.7 (37 faces of 16 crystals), and five elements' mean surface energies within 21% of measurement; compounds' are untested."}, "notes": ["The surface stress is rough: in our test on one face of a metal, it went from 0.8 to 1.9 N/m with the mesh and the thickness.", "The cut isn't flat, but goes round some atoms.", "The cut breaks 33.7 Ta–Ta (3.10 to 3.13 Å), 13.5 Ta–C (2.19 to 2.21 Å), 8.4 Ta–Ga (2.81 Å) and 6.7 Ga–Ga (3.10 Å) bonds per nm², for the two new faces together.", "The slab's two sides differ, so its energy and stress are their means, and any pair of numbers is in the order of the terminations.", "The slab is bare and stoichiometric. A learned potential (PET-OMat) chose its cut and starting positions, from which r²SCAN relaxed it, with its middle held. A reconstruction may have been missed, and no other thickness was tried.", "The values leave out spin–orbit coupling."], "values": {"mean_surface_energy_J_per_m2": 2.39, "work_function_eV": [3.91, 3.72], "mean_tensile_surface_stress_averaged_over_directions_N_per_m": 3.0, "outer_atoms_move_out_from_slab_middle_A": [{"Ga": -0.17}, {"Ta": -0.26}]}, "structure": {"cell": {"a": 3.095, "c": 18.964}, "sites": [["Ta", "2a", 0, 0, 0], ["Ta", "4f", "1/3", "2/3", 0.1354], ["Ga", "2b", 0, 0, 0.25], ["C", "4f", "1/3", "2/3", 0.5689]], "relaxed_in": "r²SCAN", "starting_structure": "a calculated one, made by putting other elements into a structure from the Materials Project or the Crystallography Open Database and relaxing it with the learned potential PET-OMat", "slab": {"atoms": 48, "thickness_A": 10.6, "surface_cell": {"a": 3.1, "b": 19.21, "gamma": 85.4}}}, "ground_state": {"method": "r²SCAN", "program": "dft", "energy_above_hull_meV_per_atom": 0, "magnetic_order": "none"}, "run_times": {"this_property": ["The learned potential PET-OMat, first guess at the structure, which DFT may not use (12 atoms): 10 s on 4 vCPUs (AMD EPYC).", "The learned potential PET-OMat, screening and relaxations of candidate slabs, 4 runs: from 38 s to 2.5 min (both of those: at most 112 atoms, 1 face) on 16 vCPUs, summing to 6.1 min.", "r²SCAN relaxation in a fixed cell (48 atoms, 24 k-points, cell with vacuum, 7 steps): 5.1 min on 4 vCPUs (Intel Xeon Platinum 8488C).", "r²SCAN relaxation in a fixed cell, 2 runs (cell with vacuum, 5 steps): 10 s (12 atoms, 144 k-points) and 84 s (48 atoms, 24 k-points) on 16 vCPUs (AMD EPYC).", "r²SCAN single point, 5 runs: from 21 s (12 atoms, 1,296 k-points) to 2.7 min (12 atoms, 1,350 k-points) on 4 vCPUs, summing to 6.7 min.", "r²SCAN single point (48 atoms, 54 k-points, cell with vacuum): 1.9 min on 16 vCPUs (AMD EPYC).", "Together these used 3.3 vCPU-hours.", "These runs were for 3 cuts of its faces together."]}}